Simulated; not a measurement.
{"formula": "TeF4", "space_group": "P2_12_12_1", "property": "Seebeck coefficient against doping and temperature", "of": {"carriers": "electrons"}, "method": {"name": "Boltzmann equation at a constant relaxation time, on r²SCAN's bands with spin–orbit coupling and without rVV10", "program": "The DFT code and BoltzTraP2 26.3.1", "known_error": "In our only tests with gaps over 1 eV in r²SCAN, on three oxides and TiCoSb, whose gaps reach 2.2 eV, it fell short of all 14 measured coefficients, typically by a third. Our checks add no k-points between the lines that a note describes, so a value can occasionally be off by several times what they show, above all where many bands cross near an edge, as in a supercell."}, "notes": ["Each mass is that of one parabolic band with as many electrons and the same conductivity or Seebeck coefficient.", "The values without an axis are for grains of all orientations side by side.", "While one sign of carrier conducts, the coefficient depends on how the relaxation time changes with energy, and not on its length. The second set of values has scattering in proportion to the density of states, which in doped crystals missed measurements by more, nearly always falling short, and sometimes had the wrong sign.", "The highest power factor is sought among the dopings of 10¹⁷ to 10²¹ per cm³ that give the coefficient the carriers' own sign, and leave the Fermi level within 0.5 eV of the gap.", "Doping only moves the Fermi level in the static crystal's bands, which is crude at 10²¹ per cm³. Phonon drag and polarons are left out, and whether the crystal can be so doped or so heated isn't calculated.", "The remaining notes are on the crystal's structure and ground state.", "The gap of a halide in r²SCAN+rVV10 is typically 25 to 35% too narrow, by our tests.", "With spin–orbit coupling a gap in r²SCAN+rVV10 is usually too narrow, so it needn't be nearer the real one than the gap without."], "caution": "The crystal's structure or ground state is in some doubt; see the notes after the results.", "values": {"net_doping_per_cm3": [1e+18, 1e+19, 1e+20, 1e+21], "seebeck_coefficient_microvolt_per_K": {"300 K": [-612, -415, -233, -94], "600 K": [-722, -524, -328, -146], "900 K": [-765, -566, -369, -175]}, "seebeck_coefficient_with_scattering_by_density_of_states_microvolt_per_K": {"300 K": [-512, -316, -137, -44], "600 K": [-635, -437, -245, -89], "900 K": [-700, -502, -306, -126]}, "seebeck_coefficient_by_axis_microvolt_per_K": {"a": {"300 K": [-596, -400, -220, -93], "600 K": [-721, -524, -329, -156], "900 K": [-775, -577, -380, -190]}, "b": {"300 K": [-590, -394, -212, -83], "600 K": [-708, -510, -315, -142], "900 K": [-761, -562, -365, -177]}, "c": {"300 K": [-622, -425, -242, -97], "600 K": [-726, -528, -332, -146], "900 K": [-764, -566, -368, -172]}}, "conductivity_over_relaxation_time_1e18_per_ohm_m_s": {"300 K": [0.018, 0.18, 1.7, 14], "600 K": [0.014, 0.14, 1.3, 12], "900 K": [0.011, 0.11, 1.1, 9.6]}, "conductivity_over_relaxation_time_by_axis_1e18_per_ohm_m_s": {"a": {"300 K": [0.0052, 0.052, 0.48, 3.5], "600 K": [0.0038, 0.037, 0.37, 3.2], "900 K": [0.0031, 0.03, 0.3, 2.7]}, "b": {"300 K": [0.013, 0.13, 1.2, 8.0], "600 K": [0.0087, 0.087, 0.84, 6.8], "900 K": [0.0066, 0.066, 0.65, 5.6]}, "c": {"300 K": [0.035, 0.35, 3.4, 30], "600 K": [0.029, 0.29, 2.8, 25], "900 K": [0.023, 0.23, 2.3, 20]}}, "fermi_level_above_the_conduction_band_bottom_eV": {"300 K": [-0.11, -0.05, 0.02, 0.12], "600 K": [-0.3, -0.18, -0.06, 0.09], "900 K": [-0.51, -0.33, -0.15, 0.05]}, "conductivity_mass_in_electron_masses": {"300 K": [1.6, 1.6, 1.7, 2.0], "600 K": [2.1, 2.1, 2.1, 2.4], "900 K": [2.6, 2.6, 2.6, 2.9]}, "seebeck_mass_in_electron_masses": {"300 K": [2.5, 2.5, 2.7, 3.3], "600 K": [2.9, 2.9, 3.0, 2.9], "900 K": [2.7, 2.7, 2.7, 2.6]}, "highest_power_factor_over_relaxation_time_1e10_W_per_m_K2_s": {"300 K": 13, "600 K": 26, "900 K": 29}, "doping_at_that_power_factor_per_cm3": {"300 K": 6e+20, "600 K": 7e+20, "900 K": 9e+20}, "seebeck_coefficient_at_that_power_factor_microvolt_per_K": {"300 K": -125, "600 K": -170, "900 K": -188}, "gap_of_these_bands_eV": 4.82}, "structure": {"cell": {"a": 4.894, "b": 6.444, "c": 8.974}, "sites": [["Te", "4a", 0.1484, -0.0064, 0.3707], ["F", "4a", 0.1214, 0.678, 0.252], ["F", "4a", 0.0099, 0.1161, 0.9391], ["F", "4a", 0.1641, 0.974, 0.6913], ["F", "4a", 0.2113, 0.745, 0.926]], "relaxed_in": "r²SCAN+rVV10", "starting_structure": "a measured one from the Crystallography Open Database"}, "ground_state": {"method": "r²SCAN+rVV10", "program": "dft", "energy_above_hull_meV_per_atom": 0, "magnetic_order": "none"}, "notes_on_the_results": {"notes": ["The bands have a gap of 4.82 eV, against a gap of 4.99 eV without spin–orbit coupling.", "Within 0.3 eV of their bottom, the conduction bands have minima at the zone-boundary point k = (0.5, 0, 0) (one valley), at a point near k = (0, 0.37, 0) (2 valleys, in one spin–orbit branch, 0.05 eV higher), at the zone-boundary point k = (0.5, 0, 0) (one valley, 0.10 eV higher), at Γ (one valley, in one spin–orbit branch, 0.11 eV higher) and further off at other points. Here k is in the reciprocal axes of the conventional cell. Valleys with a barrier of under 15 meV between them count as one. Where the coupling parts the spins, a valley that is named for a point may lie beside it. Where two bands cross, the interpolation can make the crossing look like a valley.", "The sums count the calculated bands' states within 1.2 eV of the band edges, with BoltzTraP2's limit on the Fermi function's argument (fd._FD_XMAX) set to 60. For the second set, our script finds the mean squared velocity at each energy in bins of 0.005 meV, on up to eight randomly shifted k-meshes.", "BoltzTraP2 interpolated the bands from 405 k-points that symmetry leaves distinct, and misses further points near the edges by about 1 meV. The crystal's lattice planes lie up to 9.0 Å apart, so each k-point near a band edge was put on a line of 12 across the zone, at right angles to those planes. As a check, the sums were repeated with lines of half as many, and with a Fourier series that is smoother from one line to the next, each time with other random shifts. That changes the given tables of Seebeck coefficients and conductivities by 3% or less, with a coefficient's size taken as at least 86 μV/K and at most 500.", "The remaining notes are on the crystal's structure and ground state.", "Its volume ends 12% smaller and its cell's a ends 9% shorter than in the measured structure from which it began. The calculation leaves out thermal and zero-point expansion."]}, "run_times": {"this_property": ["r²SCAN single point, 2 runs (20 atoms): 15 s (36 k-points) and 36 s (144 k-points) on 4 vCPUs (AMD EPYC).", "r²SCAN single point with band energies (20 atoms, 36 k-points, bands at 72 k-points): 20 s on 16 vCPUs (AMD EPYC).", "r²SCAN single point with band energies, 2 runs (20 atoms, 36 k-points): 25 s (bands at 20 k-points) and 25 s (bands at 19 k-points) on 4 vCPUs (AMD EPYC).", "r²SCAN+SOC single point with band energies, 5 runs (20 atoms, 36 k-points): from 20 s (bands at 4 k-points) to 1.9 min (bands at 132 k-points) on 16 vCPUs, summing to 6.5 min.", "BoltzTraP2, band interpolation and Boltzmann transport, 3 runs (20 atoms, 16 bands): from 29 s (405 irreducible k-points) to 34 s (216 irreducible k-points) on 4 vCPUs (AMD EPYC), summing to 94 s.", "BoltzTraP2, band interpolation and search for valleys (20 atoms, 16 bands, 147 irreducible k-points): 2 s on 4 vCPUs (Intel Xeon).", "Together these used 2.0 vCPU-hours."]}}